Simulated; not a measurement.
{"formula": "Sr2YCu2GaO7", "space_group": "Ima2", "property": "band gap", "method": {"name": "HSE06, without phonons or spin–orbit coupling", "program": "dft", "known_error": "In our tests on nine magnetic oxides of copper, HSE06's gap was always wider than the measured one, by 1.4 eV on average."}, "notes": ["HSE06's band edges were sought on its k-mesh, at points where the ground state's bands lie at or near their edges, and where its own levels pointed to a narrower gap. So a place that symmetry doesn't fix is usually taken from those bands, and is only rough.", "Excitations within a partly filled d shell can absorb light far below this gap.", "Coordinates of k are in the reciprocal axes of the conventional cell.", "The remaining notes are on the crystal's structure and ground state.", "r²SCAN can choose the wrong magnetic order, or give one to a crystal that really has none."], "values": {"band_gap_eV": 2.78, "gap_type": "indirect", "valence_top_at": "near k = (0.03, 0.48, 0.01)", "conduction_bottom_at": "zone-boundary point k = (0, 0.5, 0.5)", "least_direct_gap_eV": 3.49, "least_direct_gap_at": "zone-boundary point k = (0, 0.5, 0.5)", "sizes_of_the_largest_moments_within_atomic_spheres_μB": {"Cu": 0.68}}, "structure": {"cell": {"a": 22.906, "b": 5.462, "c": 5.369}, "sites": [["Sr", "8c", 0.1508, 0.0151, 0], ["Y", "4a", 0, 0, 0.0026], ["Cu", "8c", 0.0712, 0.5007, 0.0028], ["Ga", "4b", 0.25, 0.57, 0.9599], ["O", "4b", 0.25, 0.6168, 0.6095], ["O", "8c", 0.062, 0.2475, 0.2505], ["O", "8c", 0.0643, 0.7484, 0.2546], ["O", "8c", 0.176, 0.0413, 0.524]], "relaxed_in": "r²SCAN", "starting_structure": "a calculated one from the Materials Project"}, "ground_state": {"method": "r²SCAN", "program": "dft", "energy_above_hull_meV_per_atom": 0, "band_gap_eV": 0.47, "magnetic_order": "antiferromagnetic"}, "run_times": {"this_property": ["HSE06 single point with band energies (26 atoms, 25 k-points, bands at 5 k-points, spin-polarised): 18 min on 16 vCPUs (Intel Xeon)."]}}